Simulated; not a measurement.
{"formula": "DyBi2O4Br", "space_group": "P4/mmm", "property": "band gap under pressure", "method": {"name": "r²SCAN, from cells of slightly less and more volume with the shape and atoms relaxed, at 0 K", "program": "our DFT code", "known_error": "In our tests of r²SCAN on nine mostly stiff crystals without moments, the gap's dE/d ln V was on average 1.0 eV from the measured one and its dE/dP 7 meV per GPa, though a soft crystal's error per GPa can be many times that; none of those tests used our PAW files with 4f in the core."}, "notes": ["With 4f held in the core, the band edges are those of the other electrons, and the real crystal may have a 4f level between them.", "The slopes leave out spin–orbit coupling, which can change them.", "The remaining notes are on the crystal's structure and ground state.", "Dy is calculated as trivalent, with its 4f electrons held in the core, so their moment and levels are left out. Its PAW file is pslibrary's, regenerated with an added f projector that was set by agreement with VASP.", "The gap in r²SCAN is typically 20 to 30% too narrow, by our tests.", "With spin–orbit coupling a gap in r²SCAN is usually too narrow, so it needn't be nearer the real one than the gap without.", "The ground state's values with spin–orbit coupling are our DFT code's without it, plus the changes that VASP finds in r²SCAN, since our DFT code can't add it with our PAW files that hold 4f electrons in the core."], "caution": "The crystal's structure or ground state is in some doubt; see the notes after the results.", "values": {"gap_slope_with_pressure_meV_per_GPa": -37.1, "gap_slope_with_log_volume_eV": 2.49, "least_direct_gap_slope_with_log_volume_eV": 1.74, "hydrostatic_bulk_modulus_GPa": 67.0}, "structure": {"cell": {"a": 3.876, "c": 9.256}, "sites": [["Dy", "1a", 0, 0, 0], ["Bi", "2h", 0.5, 0.5, 0.2677], ["O", "4i", 0, 0.5, 0.1485], ["Br", "1b", 0, 0, 0.5]], "relaxed_in": "r²SCAN", "starting_structure": "a measured one from the Crystallography Open Database"}, "ground_state": {"method": "r²SCAN", "program": "our DFT code", "energy_above_hull_meV_per_atom": 0, "band_gap_eV": 1.81, "band_gap_with_spin_orbit_eV": 1.63, "magnetic_order_without_4f_moments": "none"}, "notes_on_the_results": {"notes": ["With 2% less and more volume (steps of 0.02 in ln V), and the shape and atoms relaxed, the pressure changes by +1.41 and −1.27 GPa, which is a bulk modulus of 67.0 GPa. Each 1% of volume changes a by 0.17% and c by 0.66%.", "The r²SCAN gap changes by −51 meV when squeezed and by +48 meV when stretched, so dE/d ln V is 2.49 eV and dE/dP is −37.1 meV per GPa.", "The least direct gap changes by −37 meV when squeezed and by +33 meV when stretched, so its dE/d ln V is 1.74 eV and its dE/dP is −26.0 meV per GPa.", "The remaining notes are on the crystal's structure and ground state.", "The ground state's band edges weren't searched for again with spin–orbit coupling, so its gap with that may be too wide."]}, "run_times": {"this_property": ["Our DFT code, r²SCAN relaxation in a fixed cell, 5 runs (8 atoms, 256 k-points): from 11 s (1 step) to 30 s (4 steps) on 4 vCPUs (AMD EPYC), summing to 92 s.", "Our DFT code, r²SCAN single point with band energies, 3 runs (8 atoms, bands at 24 k-points): from 8 s to 12 s (both of those: 72 k-points) on 4 vCPUs (AMD EPYC), summing to 30 s.", "Together these used 8.1 vCPU-minutes."]}}